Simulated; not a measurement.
{"formula": "Y2C", "space_group": "Fd-3m", "property": "relaxed structure and formation energy", "method": {"name": "r²SCAN", "program": "dft", "known_error": "On alloys and other crystals with few anions or none in our tests, it missed measured formation enthalpies by 0.05 eV per atom and volumes by 1.5% on average. Its competing phases and elements may have used any of our builds. Put on one zero, their energies agreed within 0.13 meV per atom in nine of ten, but about one magnetic run in fifty ended in another state."}, "notes": ["A learned potential took the relaxation's first steps, and DFT finished it. No distortion of lower symmetry was looked for, except any that an order of spins or orbitals brings, so the crystal may be unstable against one.", "The hull is built from a list of measured and predicted phases of these elements, in the same method. Most of those were relaxed by a learned potential and then loosely by DFT, which in a few left the potential's cell as it was.", "In our tests the cohesive energies of 22 transition metals missed by 0.4 eV per atom on average, and a compound carries its elements' errors in proportion.", "The states at the Fermi level are averaged over about 0.1 eV.", "The formation energy is relative to hcp Y (ferromagnetic in r²SCAN, unlike the real metal; the moments lower that metal by about 40 meV per Y atom) and graphite."], "caution": "Some of these results are doubtful; see the notes after them.", "values": {"formation_energy_eV_per_atom": -0.401, "energy_above_hull_meV_per_atom": 17, "cohesive_energy_eV_per_atom": 5.69, "band_gap_eV": 0.0, "states_at_fermi_level_per_eV_per_atom": 0.61, "unenhanced_sommerfeld_coefficient_mJ_per_K2_per_mol_of_atoms": 1.44, "density_g_per_cm3": 4.56, "volume_Å3_per_atom": 23.04, "magnetic_order": "ferromagnetic", "kind_of_order_is_decided_in_this_method": true, "net_moment_μB_per_formula_unit": 0.47, "dimensions_of_bonding": 3, "is_polar": false, "nearest_neighbours_Å": {"Y–C": 2.49}, "neighbours": {"Y": "3 C at 2.49 Å and 9 Y (3 at 3.37 and 6 at 3.66 Å)", "C": "6 Y at 2.49 Å [CY₆ octahedron, angles 85 to 95°]"}, "lowest_mixture_of_other_formulas": [{"formula": "Y3C2", "space_group": "P-3m1", "share_of_atoms": 0.833, "formation_energy_eV_per_atom": -0.424, "structure_is_from": "Alexandria"}, {"formula": "Y", "share_of_atoms": 0.167}], "energy_above_that_mixture_meV_per_atom": -47}, "measured": ["Measured on Y2C (R-3m): band gap 0 eV (metallic, no gap).", "Measured on Y2C (R-3m): volume 22.71 Å³/atom (diffraction)."], "structure": {"origin_choice": 2, "cell": {"a": 10.341}, "sites": [["Y", "32e", 0.2402, 0.2402, 0.2402], ["C", "16c", 0, 0, 0]], "relaxed_in": "r²SCAN", "before_relaxation": {"source": "a calculated one from the Alexandria database", "space_group": "Fd-3m", "origin_choice": 2, "cell": {"a": 10.338}, "sites": [["Y", "32e", 0.2409, 0.2409, 0.2409], ["C", "16c", 0, 0, 0]]}}, "notes_on_the_results": {"notes": ["Through its 3 C, Y shares edges with 3 Y, and corners with 9 Y (Y–C–Y 95 to 180°).", "The crystal lies 17 meV per atom above another structure of this formula, a measured one (COD 1531888) in space group R-3m. That structure has a formation energy of −0.418 eV per atom and 23.2 Å³ per atom, and is listed with 3 atoms in its primitive cell. On its own mesh of k-points, that structure's gap is zero in r²SCAN.", "DFT often gives a metal weak moments that the real one lacks, so this one's may not be real."]}, "run_times": {"relaxation_and_ground_state": ["The learned potential PET-MAD, first guess at the structure, which DFT may not use (12 atoms): 8 s on 4 vCPUs (Intel Xeon).", "r²SCAN single point, 8 runs (12 atoms): from 8 s (6×6×6 k-mesh, light settings) to 64 s (6×6×6 k-mesh, spin-polarised, light settings) on 4 vCPUs (AMD EPYC), summing to 3.3 min.", "r²SCAN single point, 3 runs (spin-polarised, light settings): from 17 s to 23 s (both of those: 24 atoms, 108 k-points) on 16 vCPUs (AMD EPYC), summing to 63 s.", "r²SCAN relaxation (12 atoms, 5×5×5 k-mesh, spin-polarised, 5 steps): 11 s on 16 vCPUs (AMD EPYC).", "r²SCAN relaxation (12 atoms, 5×5×5 k-mesh, 4 steps): 11 s on 4 vCPUs (AMD EPYC).", "r²SCAN single point with band energies (12 atoms, 7×7×7 k-mesh, bands at 47 k-points, spin-polarised): 16 s on 16 vCPUs (AMD EPYC).", "Together these used 39 vCPU-minutes."]}}